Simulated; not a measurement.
{"formula": "CsCaScBr6", "space_group": "P312", "property": "Bader charges", "method": {"name": "r²SCAN+rVV10, with Bader's analysis of the density", "program": "our DFT code", "known_error": "In our tests on over 100 crystals, our DFT code's and VASP's mean charges of an element differed by 0.01 e in the median, and by about 0.3 e at most, in perchlorates, where our DFT code's match a calculation with all the electrons."}, "notes": ["A Bader charge is not an oxidation state: in a salt it's usually smaller, and in an alloy it also counts how the atoms share the space.", "Our own script averages the atoms' charges, and gives any maximum of the density on a bond between two like atoms of a non-metal or metalloid to those atoms.", "The remaining notes are on the crystal's structure and ground state.", "The gap of a halide in r²SCAN+rVV10 is typically 25 to 35% too narrow, by our tests."], "values": {"mean_charges_e": {"Cs": 0.88, "Ca": 1.56, "Sc": 1.94, "Br": -0.73}, "mean_basin_volumes_Å3": {"Cs": 39.8, "Ca": 13.6, "Sc": 10.4, "Br": 41.6}}, "structure": {"cell": {"a": 7.169, "c": 7.909}, "sites": [["Cs", "1a", 0, 0, 0], ["Ca", "1d", "1/3", "2/3", 0.5], ["Sc", "1f", "2/3", "1/3", 0.5], ["Br", "6l", 0.3797, 0.0227, 0.6981]], "relaxed_in": "r²SCAN+rVV10", "starting_structure": "a calculated one from the Alexandria database"}, "ground_state": {"method": "r²SCAN+rVV10", "program": "our DFT code", "energy_above_hull_meV_per_atom": 45, "magnetic_order": "none"}, "notes_on_the_results": {"notes": ["The basins leave out 11% of the cell, where the density is under 0.001 electrons per bohr³."]}, "run_times": {"this_property": ["Our DFT code, r²SCAN+rVV10 single point with Bader charges (9 atoms, 150 k-points): 20 s on 4 vCPUs (AMD EPYC)."]}}